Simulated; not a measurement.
{"formula": "La4Pt2Au", "space_group": "I4_1/amd", "property": "plasma frequency and Fermi velocity", "method": {"name": "r²SCAN", "program": "The DFT code and BoltzTraP2 26.3.1", "known_error": "In our tests on 28 metals, its plasma frequencies missed the measured ones by 13% in the median and were mostly too high, most of all in the magnets Fe and FeSn, at 1.7 and 2.6 times the measured."}, "notes": ["BoltzTraP2 interpolated the bands from 2393 irreducible k-points. The sums over the Fermi surface are at 300 K, without spin–orbit coupling. The plasma frequency is Drude's, unscreened. All electrons are taken to have one mean free path λ, which isn't calculated. Correlations that make electrons heavier are left out."], "structure": {"origin_choice": 2, "cell": {"a": 9.512, "c": 9.522}, "sites": [["La", "16h", 0, 0.0606, 0.7043], ["Pt", "8c", 0, 0, 0], ["Au", "4b", 0, 0.25, 0.375]], "relaxed_in": "r²SCAN", "starting_structure": "a calculated one from the Alexandria database"}, "values": {"plasma_frequency_eV": 1.98, "rms_fermi_velocity_1e5_m_per_s": 1.94, "resistivity_times_mean_free_path_1e-16_ohm_m2": 27.2, "lowest_plasma_frequency_eV": 1.65, "highest_plasma_frequency_eV": 2.13, "resistivity_times_mean_free_path_along_best_axis_1e-16_ohm_m2": 24.1, "resistivity_times_mean_free_path_along_worst_axis_1e-16_ohm_m2": 36.5}, "ground_state": {"method": "r²SCAN", "program": "dft", "energy_above_hull_meV_per_atom": 80, "magnetic_order": "none"}, "notes_on_the_results": {"notes": ["The plasma frequency is 2.13 eV in the ab plane and 1.65 along c, with a root mean square of 1.98. On their own k-mesh, these sums have 1.22 states per eV and atom at the Fermi level.", "The resistivity times λ is 24.1 × 10⁻¹⁶ Ω m² in the ab plane and 36.5 along c, with a harmonic mean of 27.2."]}, "run_times": {"this_property": ["r²SCAN single point with band energies, 13 runs (14 atoms, 5×5×5 k-mesh): from 9 s (bands at 27 k-points) to 1.9 min (bands at 798 k-points) on 16 vCPUs, summing to 13 min.", "BoltzTraP2, band interpolation and Boltzmann transport, 6 runs (14 atoms, 9 bands): from 2 s (27 irreducible k-points) to 44 s (2,393 irreducible k-points) on 4 vCPUs (AMD EPYC), summing to 60 s.", "Together these used 3.5 vCPU-hours."]}}